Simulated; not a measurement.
{"formula": "Mg2MnN2", "space_group": "C2/m", "property": "infrared spectrum", "method": {"name": "r²SCAN, from the harmonic vibrations at Γ and the Born charges, with those charges from Berry phases, and with the electronic permittivity in HSE06", "program": "dft", "known_error": "In our tests of r²SCAN on 200 measured infrared and Raman lines of 41 crystals, half of the frequencies were within 1.6% and nine in ten within 7%, soft ones worst, but no intensity was compared with a measurement; none of those tests was on a magnet."}, "notes": ["In our tests HSE06's electronic permittivity was 5% below the measured one in MnO, and 7 to 25% below PBEsol+U's in four oxides.", "By symmetry, the optical modes are 10Ag + 5Bg, seen in Raman spectra alone; and 4Au + 8Bu, seen in infrared spectra alone.", "Only a few kinds of bond are examined in naming a mode's motion, so it may also stretch others.", "The lines are at their harmonic, transverse frequencies. Stability away from Γ wasn't calculated. Intensities are areas, averaged over directions and for a mole of the formula as it's written. A relative one has the largest as 100, and is null where symmetry forbids the line. Brackets give the direction of the field that is absorbed. Only the main shares of the kinetic energy are given.", "The remaining notes are on the crystal's structure and ground state.", "r²SCAN can choose the wrong magnetic order, or give one to a crystal that really has none."], "caution": "Some of these results are doubtful; see the notes after them.", "values": {"infrared_active_lines": 12, "strongest_line_cm-1": 518, "its_intensity_km_per_mol": 2022, "total_intensity_km_per_mol": 5640, "highest_polar_longitudinal_frequency_cm-1": 720, "lines": [{"frequency_cm-1": 150, "symmetry": "Ag", "relative_intensity": null, "raman_active": true, "kinetic_energy": "Mn 81%"}, {"frequency_cm-1": 156, "symmetry": "Bg", "relative_intensity": null, "raman_active": true, "kinetic_energy": "Mn 98%"}, {"frequency_cm-1": 192, "symmetry": "Bu (⊥ b)", "relative_intensity": 12, "raman_active": false, "kinetic_energy": "Mg 61%, Mn 30%"}, {"frequency_cm-1": 228, "symmetry": "Au (∥ b)", "relative_intensity": 0, "raman_active": false, "kinetic_energy": "Mn 57%, Mg 33%"}, {"frequency_cm-1": 232, "symmetry": "Ag", "relative_intensity": null, "raman_active": true, "kinetic_energy": "Mg 86%"}, {"frequency_cm-1": 250, "symmetry": "Bu (⊥ b)", "relative_intensity": 4, "raman_active": false, "kinetic_energy": "Mg 82%"}, {"frequency_cm-1": 255, "symmetry": "Bg", "relative_intensity": null, "raman_active": true, "kinetic_energy": "Mg 72%, N 28%"}, {"frequency_cm-1": 261, "symmetry": "Ag", "relative_intensity": null, "raman_active": true, "kinetic_energy": "Mn 53%, Mg 39%"}, {"frequency_cm-1": 317, "symmetry": "Ag", "relative_intensity": null, "raman_active": true, "kinetic_energy": "Mg 84%"}, {"frequency_cm-1": 320, "symmetry": "Bu (⊥ b)", "relative_intensity": 22, "raman_active": false, "kinetic_energy": "Mg 72%, Mn 23%"}, {"frequency_cm-1": 330, "symmetry": "Ag", "relative_intensity": null, "raman_active": true, "kinetic_energy": "Mg 79%"}, {"frequency_cm-1": 338, "symmetry": "Bu (⊥ b)", "relative_intensity": 4, "raman_active": false, "kinetic_energy": "Mg 87%"}, {"frequency_cm-1": 339, "symmetry": "Bg", "relative_intensity": null, "raman_active": true, "kinetic_energy": "Mg 79%, N 19%"}, {"frequency_cm-1": 342, "symmetry": "Ag", "relative_intensity": null, "raman_active": true, "kinetic_energy": "Mg 74%, Mn 16%"}, {"frequency_cm-1": 349, "symmetry": "Au (∥ b)", "relative_intensity": 0, "raman_active": false, "kinetic_energy": "Mg 77%, N 22%"}, {"frequency_cm-1": 480, "symmetry": "Bg", "relative_intensity": null, "raman_active": true, "kinetic_energy": "N 72%, Mg 28%", "motion": "stretches Mg–N"}, {"frequency_cm-1": 486, "symmetry": "Au (∥ b)", "relative_intensity": 33, "raman_active": false, "kinetic_energy": "N 70%, Mg 29%", "motion": "stretches Mg–N"}, {"frequency_cm-1": 504, "symmetry": "Ag", "relative_intensity": null, "raman_active": true, "kinetic_energy": "N 73%, Mg 17%", "motion": "stretches Mn–N and Mg–N"}, {"frequency_cm-1": 507, "symmetry": "Bu (⊥ b)", "relative_intensity": 86, "raman_active": false, "kinetic_energy": "N 76%", "motion": "stretches Mg–N"}, {"frequency_cm-1": 518, "symmetry": "Bu (⊥ b)", "relative_intensity": 100, "raman_active": false, "kinetic_energy": "N 76%, Mn 19%", "motion": "stretches Mn–N and Mg–N"}, {"frequency_cm-1": 527, "symmetry": "Au (∥ b)", "relative_intensity": 11, "raman_active": false, "kinetic_energy": "N 76%, Mg 24%", "motion": "stretches Mg–N"}, {"frequency_cm-1": 547, "symmetry": "Bg", "relative_intensity": null, "raman_active": true, "kinetic_energy": "N 80%, Mg 20%", "motion": "stretches Mg–N"}, {"frequency_cm-1": 551, "symmetry": "Ag", "relative_intensity": null, "raman_active": true, "kinetic_energy": "N 82%, Mn 15%", "motion": "stretches Mn–N"}, {"frequency_cm-1": 560, "symmetry": "Bu (⊥ b)", "relative_intensity": 7, "raman_active": false, "kinetic_energy": "N 82%", "motion": "stretches Mg–N and Mn–N"}, {"frequency_cm-1": 595, "symmetry": "Ag", "relative_intensity": null, "raman_active": true, "kinetic_energy": "N 93%", "motion": "stretches Mg–N"}, {"frequency_cm-1": 629, "symmetry": "Bu (⊥ b)", "relative_intensity": 0, "raman_active": false, "kinetic_energy": "N 97%", "motion": "stretches Mg–N and Mn–N"}, {"frequency_cm-1": 668, "symmetry": "Ag", "relative_intensity": null, "raman_active": true, "kinetic_energy": "N 99%", "motion": "stretches Mn–N and Mg–N"}]}, "structure": {"cell": {"a": 9.769, "b": 4.241, "c": 6.203, "beta": 112.93}, "sites": [["Mg", "4i", 0.0114, 0, 0.2287], ["Mg", "4i", 0.3319, 0, 0.9286], ["Mn", "4i", 0.3487, 0, 0.4002], ["N", "4i", 0.1791, 0, 0.1064], ["N", "4i", 0.4972, 0, 0.7206]], "relaxed_in": "r²SCAN", "starting_structure": "a calculated one from the Materials Project"}, "ground_state": {"method": "r²SCAN", "program": "dft", "energy_above_hull_meV_per_atom": 64, "magnetic_order": "antiferromagnetic"}, "notes_on_the_results": {"notes": ["The second strongest line, at 507 cm⁻¹, is 86% as strong as the strongest, so a small error could make them change places.", "The Born charges, as means over directions and each element's atoms, are 2.16 for Mg, 1.57 for Mn and −2.95 for N. A line's dipole needn't follow from the mean Born charges, since their principal values run from 1.44 to 3.25 for Mg, from −0.03 to 3.25 for Mn and from −4.47 to −1.53 for N.", "The remaining notes are on the crystal's structure and ground state.", "Without a U, the gap in r²SCAN of a compound with moments on an open d shell can be several times too narrow."]}, "run_times": {"this_property": ["r²SCAN finite-difference Γ-point phonons with their ground state (10 atoms, 360 k-points, spin-polarised): 3.2 min on 16 vCPUs (AMD EPYC).", "r²SCAN single point with Berry-phase polarisation, 21 runs (10 atoms, 486 k-points, spin-polarised): 9 to 47 s each on 16 vCPUs, summing to 8.0 min.", "HSE06 single point (10 atoms, 72 k-points, spin-polarised): 40 s on 16 vCPUs (Intel Xeon).", "HSE06 DFPT permittivity and Born charges with their ground state (10 atoms, 72 k-points, further k-points of its own for the field's response, spin-polarised): 6.7 min on 32 vCPUs (Intel Xeon).", "Together these used 6.7 vCPU-hours."]}}